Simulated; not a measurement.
{"formula": "C18H14ClF3O2", "space_group": "P2_1", "property": "spin–orbit splittings at the band edges", "method": {"name": "r²SCAN with spin–orbit coupling", "program": "dft", "known_error": "In our tests on 11 semiconductors with no atom heavier than tellurium, r²SCAN's split-off energies were typically 5% under the measured ones (in Carrier and Wei, arXiv:cond-mat/0403409), while its gaps are usually too narrow, and its spin splittings have had only one test against measurement (Sakano et al., arXiv:1205.3005)."}, "notes": ["The bands, and so the gap, were made self-consistent with spin–orbit coupling, with no atom moved.", "Coordinates of k are in the reciprocal axes of the conventional cell.", "The remaining notes are on the crystal's structure and ground state.", "In a crystal of molecules, the gap in r²SCAN+rVV10 was typically 35 to 45% narrower than by G₀W₀ in our tests."], "values": {"r²SCAN_gap_without_the_coupling_eV": 3.79, "r²SCAN_gap_with_the_coupling_eV": 3.79, "valence_top_at": "zone-boundary point k = (0.5, 0, 0)", "conduction_bottom_at": "zone-boundary point k = (0.5, 0, 0)", "valence_spin_splitting_meV": 0, "valence_spin_splitting_coefficient_α_eV_Å": "under 0.05", "conduction_spin_splitting_meV": 0, "conduction_spin_splitting_coefficient_α_eV_Å": "under 0.05"}, "structure": {"cell": {"a": 6.119, "b": 7.292, "c": 17.195, "beta": 94.47}, "sites": [["C", "2a", 0.0061, 0, 0.4324], ["C", "2a", -0.0057, 0.4675, 0.7133], ["C", "2a", 0.0529, 0.7857, 0.2469], ["C", "2a", 0.0732, 0.6329, 0.9158], ["C", "2a", 0.0865, 0.6278, 0.7688], ["C", "2a", 0.0961, 0.4834, 0.4986], ["C", "2a", 0.0979, 0.4397, 0.638], ["C", "2a", 0.1477, 0.1955, 0.2424], ["C", "2a", 0.1734, 0.6042, 0.9903], ["C", "2a", 0.182, 0.5872, 0.8503], ["C", "2a", 0.2319, 0.7603, 0.7269], ["C", "2a", 0.3037, 0.4056, 0.5007], ["C", "2a", 0.3065, 0.3618, 0.6387], ["C", "2a", 0.3842, 0.531, 0.0013], ["C", "2a", 0.3912, 0.5107, 0.8609], ["C", "2a", 0.4099, 0.3443, 0.5702], ["C", "2a", 0.4976, 0.5052, 0.0809], ["C", "2a", 0.4901, 0.4829, 0.9351], ["H", "2a", 0.0154, 0.5311, 0.4439], ["H", "2a", 0.0885, 0.1946, 0.0908], ["H", "2a", 0.0873, 0.6428, 0.0407], ["H", "2a", 0.1671, 0.062, 0.4332], ["H", "2a", 0.154, 0.8024, 0.6703], ["H", "2a", 0.2635, 0.8808, 0.7633], ["H", "2a", 0.4091, 0.5714, 0.1258], ["H", "2a", 0.3883, 0.6961, 0.7177], ["H", "2a", 0.3463, 0.9249, 0.0577], ["H", "2a", 0.3919, 0.3156, 0.6927], ["H", "2a", 0.3362, 0.061, 0.9166], ["H", "2a", 0.4283, 0.7844, 0.4292], ["H", "2a", 0.4882, 0.8597, 0.9044], ["H", "2a", 0.4791, 0.4748, 0.8107], ["O", "2a", 0.2168, 0.0626, 0.2963], ["O", "2a", 0.2541, 0.319, 0.2208], ["Cl", "2a", 0.4341, 0.3811, 0.4153], ["F", "2a", 0.1302, 0.1929, 0.7753], ["F", "2a", 0.1635, 0.8112, 0.1833], ["F", "2a", 0.1777, 0.6786, 0.2961]], "relaxed_in": "r²SCAN+rVV10", "starting_structure": "a measured one from the Crystallography Open Database"}, "ground_state": {"method": "r²SCAN+rVV10", "program": "dft", "energy_above_hull_meV_per_atom": 232, "magnetic_order": "none"}, "notes_on_the_results": {"notes": ["Without the coupling, neither edge is a threefold level that lies clear of the other bands, so no split-off energy is given.", "Spins at the valence edge: the band's two branches lie within 1 meV of each other. Near the zone-boundary point k = (0.5, 0, 0) they have no splitting that is linear in k, or one with a coefficient under 0.05 eV Å.", "Spins at the conduction edge: the band's two branches lie within 1 meV of each other. Near the zone-boundary point k = (0.5, 0, −0.5) they have no splitting that is linear in k, or one with a coefficient under 0.05 eV Å.", "The remaining notes are on the crystal's structure and ground state.", "Its volume ends 6% smaller than in the measured structure from which it began. The calculation leaves out thermal and zero-point expansion."]}, "run_times": {"this_property": ["r²SCAN single point, 2 runs (76 atoms): 18 s (12 k-points) and 73 s (60 k-points) on 16 vCPUs (Intel Xeon).", "r²SCAN single point with band energies, 3 runs (76 atoms, 12 k-points): from 37 s (bands at 11 k-points) to 1.7 min (bands at 57 k-points) on 16 vCPUs (Intel Xeon), summing to 3.1 min.", "r²SCAN+SOC single point with band energies (76 atoms, 12 k-points, with a search for the band edges over many further k-points): 5.8 min on 16 vCPUs (Intel Xeon).", "Together these used 2.8 vCPU-hours."]}}